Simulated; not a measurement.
{"formula": "Cs3TlO3", "space_group": "C2/m", "property": "spin–orbit splittings at the band edges", "method": {"name": "r²SCAN with spin–orbit coupling", "program": "dft", "known_error": "In our tests on 11 semiconductors with no atom heavier than tellurium, r²SCAN's split-off energies were typically 5% under the measured ones (in Carrier and Wei, arXiv:cond-mat/0403409), while its gaps are usually too narrow, and its spin splittings have had only one test against measurement (Sakano et al., arXiv:1205.3005)."}, "notes": ["The bands, and so the gap, were made self-consistent with spin–orbit coupling, with no atom moved.", "The crystal has an inversion, which with time reversal keeps every level twofold, so no band's spins are split.", "Coordinates of k are in the reciprocal axes of the conventional cell.", "The remaining notes are on the crystal's structure and ground state.", "The gap in r²SCAN+rVV10 is typically 20 to 30% too narrow, by our tests."], "caution": "The crystal's structure or ground state is in some doubt; see the notes after the results.", "structure": {"cell": {"a": 8.021, "b": 12.242, "c": 7.321, "beta": 101.96}, "sites": [["Cs", "4g", 0, 0.1924, 0], ["Cs", "4h", 0, 0.2578, 0.5], ["Cs", "4i", 0.3667, 0, 0.1569], ["Tl", "4i", 0.1812, 0, 0.6515], ["O", "4i", 0.096, 0, 0.3419], ["O", "8j", 0.1978, 0.3558, 0.2243]], "relaxed_in": "r²SCAN+rVV10", "starting_structure": "a calculated one from the Materials Project"}, "values": {"r²SCAN_gap_without_the_coupling_eV": 2.14, "r²SCAN_gap_with_the_coupling_eV": 2.13, "valence_top_at": "zone-boundary point k = (0, 1, 0.5)", "conduction_bottom_at": "Γ", "valence_spin_splitting_meV": 0, "valence_spin_splitting_coefficient_α_eV_Å": 0, "conduction_spin_splitting_meV": 0, "conduction_spin_splitting_coefficient_α_eV_Å": 0}, "ground_state": {"method": "r²SCAN+rVV10", "program": "dft", "energy_above_hull_meV_per_atom": 10, "magnetic_order": "none"}, "notes_on_the_results": {"notes": ["Without the coupling, neither edge is a threefold level that lies clear of the other bands, so no split-off energy is given.", "The remaining notes are on the crystal's structure and ground state.", "The crystal lies 10 meV per atom above another structure of this formula, one from the Materials Project in space group P2_1/c."]}, "run_times": {"this_property": ["r²SCAN single point (14 atoms, 30 k-points): 16 s on 4 vCPUs (Intel Xeon).", "r²SCAN single point (14 atoms, 5×5×5 k-mesh): 7 s on 16 vCPUs (Intel Xeon).", "r²SCAN single point with band energies (14 atoms, 30 k-points, bands at 77 k-points): 23 s on 16 vCPUs (Intel Xeon).", "r²SCAN single point with band energies (14 atoms, 30 k-points, bands at 10 k-points): 14 s on 4 vCPUs (Intel Xeon).", "r²SCAN+SOC single point with band energies (14 atoms, 30 k-points, with a search for the band edges over many further k-points): 43 s on 16 vCPUs (Intel Xeon).", "Together these used 21 vCPU-minutes."]}}